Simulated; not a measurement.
{"series": "The ions of IrF2X, in the gas", "what_changes": "the ligand X", "about": "These values are gathered from the members' own records, and the series may have further members that aren't given here. A pair of members is compared in the methods that have both. The methods disagree on it if two put it in opposite orders, each by more than any stated margin, and it's otherwise too close to tell if one is within that margin. Signs are counted likewise. A percentage is null where the mean size is within the margin. Agreement between methods doesn't show that they're right.", "quantities": [{"quantity": "the vertical ionisation energy, in eV", "methods_and_checks": ["Single points in PySCF, in a triple-zeta basis with diffuse functions (quadruple zeta for CCSD(T)), on ωB97X-D3(BJ) structures, with a shared spin–orbit shift and, unless the value is vertical, zero-point energy. A member may never have been made. The check that follows covers only the members that are marked as within it. On 24 measured vertical ionisation energies of transition metals' compounds (d⁰ and d¹⁰ halides and oxides, metallocenes and two carbonyls), ωB97M-V is off by a mean of 0.22 eV (2.3%), which passes the limit of 5% that was set beforehand, as do its trends."], "members": [{"member": "IrHF2 (X = H)", "ωB97M-V": 10.49, "PBE0-D3(BJ)": 10.37, "r²SCAN-D4": 10.25, "B2GP-PLYP-D3(BJ)": 10.47, "CCSD(T)": 10.5}, {"member": "IrMeF2 (X = Me)", "ωB97M-V": 9.92, "PBE0-D3(BJ)": 9.8, "r²SCAN-D4": 9.7, "B2GP-PLYP-D3(BJ)": 9.93, "CCSD(T)": 9.96}, {"member": "IrF3 (X = F)", "note": "In B2GP-PLYP-D3(BJ), IrF3⁺ at the neutral's structure slid away from the electronic state that it started in.", "ωB97M-V": 11.21, "PBE0-D3(BJ)": 11.05, "r²SCAN-D4": 10.76, "B2GP-PLYP-D3(BJ)": 11.14, "CCSD(T)": 11.19}, {"member": "IrF2Cl (X = Cl)", "ωB97M-V": 10.62, "PBE0-D3(BJ)": 10.42, "r²SCAN-D4": 10.14, "B2GP-PLYP-D3(BJ)": 10.41, "CCSD(T)": 10.52}, {"member": "IrF2(NH2) (X = NH2, amido)", "note": "In the reference determinant of B2GP-PLYP-D3(BJ), IrF2(NH2)⁺ at the neutral's structure is a mixture of spins (⟨S²⟩ is 0.92, against 0.75 for a pure doublet), which makes B2GP-PLYP-D3(BJ) less sure.", "ωB97M-V": 9.16, "PBE0-D3(BJ)": 9.05, "r²SCAN-D4": 8.77, "B2GP-PLYP-D3(BJ)": 9.21, "CCSD(T)": 9.13}, {"member": "IrF2(OH) (X = OH, hydroxo)", "ωB97M-V": 10.53, "PBE0-D3(BJ)": 10.36, "r²SCAN-D4": 10.17, "B2GP-PLYP-D3(BJ)": 10.44, "CCSD(T)": 10.5}], "agreement": {"margin": 0.05, "all methods": {"on_each_member's_sign": {"agree": 6, "disagree": 0}, "on_each_pair's_order": {"agree": 12, "disagree": 1, "too_close_to_tell": 2}}, "PBE0-D3(BJ) against ωB97M-V": {"on_each_member's_sign": {"agree": 6, "disagree": 0}, "on_each_pair's_order": {"agree": 13, "disagree": 0, "too_close_to_tell": 2}, "mean_difference": -0.147, "mean_absolute_difference_as_percent_of_the_mean_size": 1.4, "mean_absolute_difference_in_changes_between_members_as_percent_of_their_mean_size": 5.2}, "r²SCAN-D4 against ωB97M-V": {"on_each_member's_sign": {"agree": 6, "disagree": 0}, "on_each_pair's_order": {"agree": 12, "disagree": 1, "too_close_to_tell": 2}, "mean_difference": -0.357, "mean_absolute_difference_as_percent_of_the_mean_size": 3.5, "mean_absolute_difference_in_changes_between_members_as_percent_of_their_mean_size": 15.8}, "B2GP-PLYP-D3(BJ) against ωB97M-V": {"on_each_member's_sign": {"agree": 6, "disagree": 0}, "on_each_pair's_order": {"agree": 12, "disagree": 1, "too_close_to_tell": 2}, "mean_difference": -0.055, "mean_absolute_difference_as_percent_of_the_mean_size": 0.7, "mean_absolute_difference_in_changes_between_members_as_percent_of_their_mean_size": 13.3}, "CCSD(T) against ωB97M-V": {"on_each_member's_sign": {"agree": 6, "disagree": 0}, "on_each_pair's_order": {"agree": 12, "disagree": 0, "too_close_to_tell": 3}, "mean_difference": -0.0217, "mean_absolute_difference_as_percent_of_the_mean_size": 0.4, "mean_absolute_difference_in_changes_between_members_as_percent_of_their_mean_size": 6.7}}}, {"quantity": "the adiabatic ionisation energy, in eV", "methods_and_checks": ["Single points in PySCF, in a triple-zeta basis with diffuse functions (quadruple zeta for CCSD(T)), on ωB97X-D3(BJ) structures, with a shared spin–orbit shift and, unless the value is vertical, zero-point energy. A member may never have been made. Each ion has the lowest form that any start reached. Other isomers weren't searched for, and may lie lower. The check that follows covers only the members that are marked as within it. On 23 measured adiabatic ionisation energies of transition metals' compounds (small oxides, carbonyls, Cp compounds and three monofluorides), ωB97M-V is off by a mean of 0.22 eV (2.9%), which passes the limit of 5% that was set beforehand, as do its trends."], "members": [{"member": "IrHF2 (X = H)", "ωB97M-V": 10.42, "PBE0-D3(BJ)": 10.29, "r²SCAN-D4": 10.2, "B2GP-PLYP-D3(BJ)": 10.41, "CCSD(T)": 10.45}, {"member": "IrMeF2 (X = Me)", "ωB97M-V": 9.85, "PBE0-D3(BJ)": 9.71, "r²SCAN-D4": 9.64, "B2GP-PLYP-D3(BJ)": 9.85, "CCSD(T)": 9.88}, {"member": "IrF3 (X = F)", "note": "The methods disagree on the spin of IrF3⁺: the quartet is lower in PBE0-D3(BJ) and r²SCAN-D4, by up to 0.18 eV. The relaxed IrF3⁺ is taken as the doublet in every method.", "ωB97M-V": 10.84, "PBE0-D3(BJ)": 10.74, "r²SCAN-D4": 10.63, "B2GP-PLYP-D3(BJ)": 10.74, "CCSD(T)": 10.83}, {"member": "IrF2Cl (X = Cl)", "note": "The doublet of IrF2Cl⁺ lies too close to its quartet to be sure of its spin.", "ωB97M-V": 10.5, "PBE0-D3(BJ)": 10.3, "r²SCAN-D4": 10.06, "B2GP-PLYP-D3(BJ)": 10.32, "CCSD(T)": 10.45}, {"member": "IrF2(NH2) (X = NH2, amido)", "note": "In the reference determinant of B2GP-PLYP-D3(BJ), IrF2(NH2)⁺ is a mixture of spins (⟨S²⟩ is 0.95, against 0.75 for a pure doublet), which makes B2GP-PLYP-D3(BJ) less sure.", "ωB97M-V": 9.03, "PBE0-D3(BJ)": 8.9, "r²SCAN-D4": 8.66, "B2GP-PLYP-D3(BJ)": 9.13, "CCSD(T)": 9.03}, {"member": "IrF2(OH) (X = OH, hydroxo)", "ωB97M-V": 9.88, "PBE0-D3(BJ)": 9.76, "r²SCAN-D4": 9.56, "B2GP-PLYP-D3(BJ)": 9.71, "CCSD(T)": 9.82}], "agreement": {"margin": 0.05, "all methods": {"on_each_member's_sign": {"agree": 6, "disagree": 0}, "on_each_pair's_order": {"agree": 13, "disagree": 1, "too_close_to_tell": 1}}, "PBE0-D3(BJ) against ωB97M-V": {"on_each_member's_sign": {"agree": 6, "disagree": 0}, "on_each_pair's_order": {"agree": 13, "disagree": 0, "too_close_to_tell": 2}, "mean_difference": -0.137, "mean_absolute_difference_as_percent_of_the_mean_size": 1.4, "mean_absolute_difference_in_changes_between_members_as_percent_of_their_mean_size": 4.9}, "r²SCAN-D4 against ωB97M-V": {"on_each_member's_sign": {"agree": 6, "disagree": 0}, "on_each_pair's_order": {"agree": 13, "disagree": 1, "too_close_to_tell": 1}, "mean_difference": -0.295, "mean_absolute_difference_as_percent_of_the_mean_size": 2.9, "mean_absolute_difference_in_changes_between_members_as_percent_of_their_mean_size": 15.0}, "B2GP-PLYP-D3(BJ) against ωB97M-V": {"on_each_member's_sign": {"agree": 6, "disagree": 0}, "on_each_pair's_order": {"agree": 13, "disagree": 1, "too_close_to_tell": 1}, "mean_difference": -0.06, "mean_absolute_difference_as_percent_of_the_mean_size": 0.9, "mean_absolute_difference_in_changes_between_members_as_percent_of_their_mean_size": 17.3}, "CCSD(T) against ωB97M-V": {"on_each_member's_sign": {"agree": 6, "disagree": 0}, "on_each_pair's_order": {"agree": 13, "disagree": 0, "too_close_to_tell": 2}, "mean_difference": -0.01, "mean_absolute_difference_as_percent_of_the_mean_size": 0.3, "mean_absolute_difference_in_changes_between_members_as_percent_of_their_mean_size": 6.1}}}, {"quantity": "the adiabatic electron affinity, in eV", "methods_and_checks": ["Single points in PySCF, in a triple-zeta basis with diffuse functions (quadruple zeta for CCSD(T)), on ωB97X-D3(BJ) structures, with a shared spin–orbit shift and, unless the value is vertical, zero-point energy. A member may never have been made. Each ion has the lowest form that any start reached. Other isomers weren't searched for, and may lie lower. The check that follows covers only the members that are marked as within it. On 36 measured adiabatic electron affinities of transition metals' compounds (mostly oxides and carbonyls, with only two halides), ωB97M-V is off by a mean of 0.20 eV (9.8%), which passes the limit of 12% that was set beforehand, as do its trends."], "members": [{"member": "IrHF2 (X = H)", "ωB97M-V": 2.43, "PBE0-D3(BJ)": 2.3, "r²SCAN-D4": 2.2, "B2GP-PLYP-D3(BJ)": 2.44, "CCSD(T)": 2.45}, {"member": "IrMeF2 (X = Me)", "ωB97M-V": 2.24, "PBE0-D3(BJ)": 2.1, "r²SCAN-D4": 2.0, "B2GP-PLYP-D3(BJ)": 2.23, "CCSD(T)": 2.25}, {"member": "IrF3 (X = F)", "note": "The doublet of IrF3⁻ lies too close to its quartet to be sure of its spin.", "ωB97M-V": 2.95, "PBE0-D3(BJ)": 2.83, "r²SCAN-D4": 2.77, "B2GP-PLYP-D3(BJ)": 2.95, "CCSD(T)": 3.01}, {"member": "IrF2Cl (X = Cl)", "note": "The methods disagree on the spin of IrF2Cl⁻: the quartet is lower in r²SCAN-D4, by up to 0.10 eV. The relaxed IrF2Cl⁻ is taken as the doublet in every method.", "ωB97M-V": 3.2, "PBE0-D3(BJ)": 2.98, "r²SCAN-D4": 2.83, "B2GP-PLYP-D3(BJ)": 3.11, "CCSD(T)": 3.16}, {"member": "IrF2(NH2) (X = NH2, amido)", "ωB97M-V": 2.12, "PBE0-D3(BJ)": 1.91, "r²SCAN-D4": 1.85, "B2GP-PLYP-D3(BJ)": 1.94, "CCSD(T)": 2.03}, {"member": "IrF2(OH) (X = OH, hydroxo)", "ωB97M-V": 2.65, "PBE0-D3(BJ)": 2.44, "r²SCAN-D4": 2.32, "B2GP-PLYP-D3(BJ)": 2.58, "CCSD(T)": 2.64}], "agreement": {"margin": 0.05, "all methods": {"on_each_member's_sign": {"agree": 6, "disagree": 0}, "on_each_pair's_order": {"agree": 15, "disagree": 0}}, "PBE0-D3(BJ) against ωB97M-V": {"on_each_member's_sign": {"agree": 6, "disagree": 0}, "on_each_pair's_order": {"agree": 15, "disagree": 0}, "mean_difference": -0.172, "mean_absolute_difference_as_percent_of_the_mean_size": 6.6, "mean_absolute_difference_in_changes_between_members_as_percent_of_their_mean_size": 10.5}, "r²SCAN-D4 against ωB97M-V": {"on_each_member's_sign": {"agree": 6, "disagree": 0}, "on_each_pair's_order": {"agree": 15, "disagree": 0}, "mean_difference": -0.27, "mean_absolute_difference_as_percent_of_the_mean_size": 10.4, "mean_absolute_difference_in_changes_between_members_as_percent_of_their_mean_size": 16.5}, "B2GP-PLYP-D3(BJ) against ωB97M-V": {"on_each_member's_sign": {"agree": 6, "disagree": 0}, "on_each_pair's_order": {"agree": 15, "disagree": 0}, "mean_difference": -0.0567, "mean_absolute_difference_as_percent_of_the_mean_size": 2.3, "mean_absolute_difference_in_changes_between_members_as_percent_of_their_mean_size": 16.5}, "CCSD(T) against ωB97M-V": {"on_each_member's_sign": {"agree": 6, "disagree": 0}, "on_each_pair's_order": {"agree": 15, "disagree": 0}, "mean_difference": -0.00833, "mean_absolute_difference_as_percent_of_the_mean_size": 1.5, "mean_absolute_difference_in_changes_between_members_as_percent_of_their_mean_size": 12.3}}}, {"quantity": "the peak of the total cross section for ionisation by electrons, in Å²", "methods_and_checks": ["The binary-encounter-Bethe (BEB) model, on PySCF's Hartree–Fock orbitals with its threshold moved to DFT's ionisation energy, or on G₀W₀'s levels from ωB97X-D3(BJ). Both have core potentials beyond Ne. On 1 measured peak cross section of a transition metal's compound, BEB on Hartree–Fock's levels is off by 0.30 Å² (2.0%), but that is too few to judge."], "members": [{"member": "IrHF2 (X = H)", "BEB on Hartree–Fock's levels": 6.97, "BEB on G₀W₀'s levels": 8.61}, {"member": "IrMeF2 (X = Me)", "BEB on Hartree–Fock's levels": 9.41, "BEB on G₀W₀'s levels": 11.5}, {"member": "IrF3 (X = F)", "BEB on Hartree–Fock's levels": 7.19, "BEB on G₀W₀'s levels": 9.1}, {"member": "IrF2Cl (X = Cl)", "BEB on Hartree–Fock's levels": 9.16, "BEB on G₀W₀'s levels": 11.3}, {"member": "IrF2(NH2) (X = NH2, amido)", "BEB on Hartree–Fock's levels": 9.55, "BEB on G₀W₀'s levels": 11.6}, {"member": "IrF2(OH) (X = OH, hydroxo)", "BEB on Hartree–Fock's levels": 8.12, "BEB on G₀W₀'s levels": 10.2}], "agreement": {"BEB on G₀W₀'s levels against BEB on Hartree–Fock's levels": {"on_each_member's_sign": {"agree": 6, "disagree": 0}, "on_each_pair's_order": {"agree": 15, "disagree": 0}, "mean_difference": 1.98, "mean_absolute_difference_as_percent_of_the_mean_size": 23.6, "mean_absolute_difference_in_changes_between_members_as_percent_of_their_mean_size": 14.9}}}, {"quantity": "the mean static electronic polarisability, in Å³", "methods_and_checks": ["ωB97M-V without its VV10 term, in PySCF, with all electrons in x2c-TZVPPall and diffuse functions. The polarisability is the electronic part alone, from the dipole in small static fields. The check that follows covers only the members that are marked as within it. On 16 measured polarisabilities (of hydrides, halides, three metallocenes and OsO4), ωB97M-V is off by a mean of 0.31 Å³ (3.6%), which passes the limit of 6% that was set beforehand, as do its trends."], "members": [{"member": "IrHF2 (X = H)", "ωB97M-V": 5.62}, {"member": "IrMeF2 (X = Me)", "ωB97M-V": 7.69}, {"member": "IrF3 (X = F)", "ωB97M-V": 5.58}, {"member": "IrF2Cl (X = Cl)", "ωB97M-V": 7.75}, {"member": "IrF2(NH2) (X = NH2, amido)", "ωB97M-V": 7.08}, {"member": "IrF2(OH) (X = OH, hydroxo)", "ωB97M-V": 6.36}]}]}